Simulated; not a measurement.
{"formula": "BaAu2Sb2", "space_group": "P4/nmm", "property": "Bader charges", "method": {"name": "r²SCAN+rVV10, with Bader's analysis of the density", "program": "our DFT code", "known_error": "In our tests on over 100 crystals, our DFT code's and VASP's mean charges of an element differed by 0.01 e in the median, and by about 0.3 e at most, in perchlorates, where our DFT code's match a calculation with all the electrons."}, "notes": ["Sites are numbered by element in the order of the structure's list, and are given only where an element's atoms differ by 0.05 e or more.", "A Bader charge is not an oxidation state: in a salt it's usually smaller, and in an alloy it also counts how the atoms share the space.", "Our own script averages the atoms' charges, and gives any maximum of the density on a bond between two like atoms of a non-metal or metalloid to those atoms.", "Electrons between the atoms, as in an electride, count as an atom's unless the density has a maximum there.", "The values leave out spin–orbit coupling."], "structure": {"origin_choice": 2, "cell": {"a": 4.922, "c": 10.891}, "sites": [["Ba", "2c", 0.25, 0.25, 0.2407], ["Au", "2a", 0.75, 0.25, 0], ["Au", "2c", 0.25, 0.25, 0.6261], ["Sb", "2b", 0.75, 0.25, 0.5], ["Sb", "2c", 0.25, 0.25, 0.8741]], "relaxed_in": "r²SCAN+rVV10", "starting_structure": "a calculated one from the Open Quantum Materials Database"}, "values": {"mean_charges_e": {"Ba": 1.34, "Au": -0.73, "Sb": 0.06}, "charges_of_unlike_sites_e": {"Au1": -0.65, "Au2": -0.82}, "mean_basin_volumes_Å3": {"Ba": 26.9, "Au": 26.0, "Sb": 26.5}}, "ground_state": {"method": "r²SCAN+rVV10", "program": "our DFT code", "energy_above_hull_meV_per_atom": 0, "magnetic_order": "none"}, "run_times": {"this_property": ["Our DFT code, r²SCAN+rVV10 single point with Bader charges (10 atoms, 384 k-points): 32 s on 4 vCPUs (AMD EPYC)."]}}